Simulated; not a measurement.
{"formula": "Hf2ZrNiPd3As4", "space_group": "Pm", "property": "Seebeck coefficient against doping and temperature", "of": {"carriers": "holes"}, "method": {"name": "Boltzmann equation at a constant relaxation time, on r²SCAN's bands with spin–orbit coupling", "program": "The DFT code and BoltzTraP2 26.3.1", "known_error": "In our tests on six undoped semimetals at 300 K, it had the wrong sign in four, and missed the measured coefficients by 9 to 177 μV/K. In later tests with the DFT code on ScAs and WSi₂, whose bands overlap by over 1 eV, it had the right signs, and missed their small coefficients by up to 7 μV/K. Our only test on a doped crystal whose bands overlap by over 0.1 eV in r²SCAN was Cu₃SbSe₄, which is really a semiconductor, and there it missed measured coefficients by up to 340 μV/K."}, "notes": ["BoltzTraP2 interpolated the bands from 648 k-points that symmetry leaves distinct, and misses further points near the edges by about 3 meV.", "Each mass is that of one parabolic band with as many holes and the same conductivity or Seebeck coefficient. Those are of the holes alone, and count the undoped crystal's own among them.", "The values without an axis are for grains of all orientations side by side. In so low a symmetry the axes are the conductivity's principal ones, which are found anew at each doping and temperature.", "While one sign of carrier conducts, the coefficient depends on how the relaxation time changes with energy, and not on its length. The second set of values has scattering in proportion to the density of states, which in doped crystals missed measurements by more, nearly always falling short, and sometimes had the wrong sign. Among undoped semimetals it had the measured sign in CoSi, NbP, NbAs, TaAs and ScAs, but on r²SCAN's bands not in Fe₂VAl.", "Doping only moves the Fermi level in the static crystal's bands, which is crude at 10²¹ per cm³. Phonon drag and polarons are left out, and whether the crystal can be so doped or so heated isn't calculated."], "caution": "Some of these results are doubtful; see the notes after them.", "structure": {"cell": {"a": 6.611, "b": 3.879, "c": 7.513, "beta": 90.32}, "sites": [["Hf", "1a", 0, 0, 0], ["Hf", "1b", 0.0744, 0.5, 0.6192], ["Zr", "1a", 0.5112, 0, 0.138], ["Ni", "1a", 0.9177, 0, 0.369], ["Pd", "1a", 0.4053, 0, 0.7518], ["Pd", "1b", 0.1679, 0.5, 0.2511], ["Pd", "1b", 0.7038, 0.5, 0.8794], ["As", "1a", 0.3053, 0, 0.4374], ["As", "1a", 0.7961, 0, 0.6702], ["As", "1b", 0.2896, 0.5, 0.9374], ["As", "1b", 0.7816, 0.5, 0.2222]], "relaxed_in": "r²SCAN", "starting_structure": "a calculated one from the Open Quantum Materials Database"}, "values": {"net_doping_per_cm3": [1e+18, 1e+19, 1e+20, 1e+21], "seebeck_coefficient_microvolt_per_K": {"300 K": [-5, -4, 1, 30], "600 K": [3, 3, 10, 41], "900 K": [1, 2, 7, 37]}, "seebeck_coefficient_with_scattering_by_density_of_states_microvolt_per_K": {"300 K": [10, 10, 18, 14], "600 K": [21, 22, 25, 23], "900 K": [29, 29, 30, 24]}, "seebeck_coefficient_by_axis_microvolt_per_K": {"best conducting": {"300 K": [-6, -6, -1, 37], "600 K": [12, 13, 20, 49], "900 K": [24, 24, 29, 49]}, "second": {"300 K": [-14, -14, -8, 19], "600 K": [-23, -22, -15, 19], "900 K": [-36, -35, -30, 3]}, "third": {"300 K": [24, 24, 27, 21], "600 K": [21, 22, 27, 42], "900 K": [-9, -8, 0, 44]}}, "conductivity_over_relaxation_time_1e18_per_ohm_m_s": {"300 K": [16, 16, 16, 28], "600 K": [19, 19, 19, 27], "900 K": [22, 22, 22, 27]}, "conductivity_over_relaxation_time_by_axis_1e18_per_ohm_m_s": {"best conducting": {"300 K": [27, 27, 27, 51], "600 K": [32, 32, 32, 49], "900 K": [37, 37, 38, 49]}, "second": {"300 K": [15, 15, 14, 21], "600 K": [17, 17, 17, 20], "900 K": [20, 20, 19, 20]}, "third": {"300 K": [6.4, 6.4, 6.7, 11], "600 K": [7.4, 7.4, 7.6, 11], "900 K": [9.2, 9.2, 9.3, 12]}}, "undoped_seebeck_coefficient_microvolt_per_K": {"300 K": -5, "600 K": 2, "900 K": 1}, "undoped_seebeck_coefficient_with_scattering_by_density_of_states_microvolt_per_K": {"300 K": 10, "600 K": 21, "900 K": 29}, "undoped_seebeck_coefficient_by_axis_microvolt_per_K": {"best conducting": {"300 K": -7, "600 K": 12, "900 K": 24}, "second": {"300 K": -15, "600 K": -23, "900 K": -36}, "third": {"300 K": 24, "600 K": 21, "900 K": -9}}, "undoped_conductivity_over_relaxation_time_1e18_per_ohm_m_s": {"300 K": 16, "600 K": 19, "900 K": 22}, "undoped_conductivity_over_relaxation_time_by_axis_1e18_per_ohm_m_s": {"best conducting": {"300 K": 28, "600 K": 32, "900 K": 37}, "second": {"300 K": 15, "600 K": 17, "900 K": 20}, "third": {"300 K": 6.4, "600 K": 7.4, "900 K": 9.2}}, "undoped_carriers_of_each_sign_per_cm3": {"300 K": 2.2e+20, "600 K": 3.1e+20, "900 K": 4.6e+20}, "fermi_level_below_the_valence_band_top_eV": {"300 K": [0.15, 0.16, 0.17, 0.31], "600 K": [0.16, 0.16, 0.17, 0.31], "900 K": [0.17, 0.17, 0.18, 0.3]}, "conductivity_mass_in_electron_masses": {"300 K": [0.77, 0.77, 0.79, 1.0], "600 K": [0.88, 0.88, 0.89, 1.1], "900 K": [1.0, 1.0, 1.1, 1.3]}, "seebeck_mass_in_electron_masses": {"300 K": [1.0, 1.0, 1.1, 1.1], "600 K": [1.1, 1.1, 1.1, 0.96], "900 K": [1.0, 1.0, 1.0, 0.89]}, "highest_power_factor_over_relaxation_time_1e10_W_per_m_K2_s": {"300 K": 3.2, "600 K": 4.5, "900 K": 3.7}, "doping_at_that_power_factor_per_cm3": {"300 K": 8e+20, "600 K": 9e+20, "900 K": 1e+21}, "seebeck_coefficient_at_that_power_factor_microvolt_per_K": {"300 K": 37, "600 K": 42, "900 K": 37}, "overlap_of_these_bands_eV": 0.24}, "ground_state": {"method": "r²SCAN", "program": "dft", "energy_above_hull_meV_per_atom": 15, "magnetic_order": "none"}, "notes_on_the_results": {"notes": ["The undoped crystal's own electrons and holes change the coefficient by 10 μV/K or more up to 10²⁰ per cm³ at 300 K, up to 10²¹ at 600 K and up to 10²¹ at 900 K, and the second set's often at heavier doping and lower temperature too. Those values, of which some even have their sign reversed, hang on the overlap, and on giving electrons and holes the same relaxation time. r²SCAN can close a real gap. HSE06 gives these bands no gap.", "The bands have an overlap of 0.24 eV, against an overlap of 0.25 eV without spin–orbit coupling. A narrow gap or an overlap can change much with the method, and these results with it.", "Within 0.3 eV of their top, the valence bands have maxima at the zone-boundary point k = (0.5, 0, 0) (one valley) and at Γ (one valley, in one spin–orbit branch, 0.15 eV lower). Here k is in the reciprocal axes of the conventional cell. Valleys with a barrier of under 15 meV between them count as one. Where the coupling parts the spins, a valley that is named for a point may lie beside it.", "If the real crystal has a gap, even HSE06 may leave it too narrow or closed, since the structure was relaxed without one, which can move the bonds that set it.", "The undoped values hang on the overlap, and the coefficient above all on the assumption that electrons and holes have the same relaxation time. At 300 K the two sets disagree even in its sign, so the bands alone don't settle it.", "The highest power factor is sought among the dopings of 10¹⁷ to 10²¹ per cm³ that give the coefficient the carriers' own sign, and leave the Fermi level within 0.5 eV of the overlap. At 900 K it is still rising at one of those limits. At 300, 600 and 900 K its coefficient is under 100 μV/K in size, so the carriers' own conduction of heat would leave a poor thermoelectric."]}, "run_times": {"this_property": ["r²SCAN+SOC single point with band energies, 6 runs (11 atoms, 280 k-points): from 68 s (bands at 113 k-points) to 2.5 min (bands at 137 k-points) on 16 vCPUs, summing to 9.2 min.", "BoltzTraP2, band interpolation and Boltzmann transport (11 atoms, 20 bands, 648 irreducible k-points): 33 s on 4 vCPUs (Intel Xeon).", "BoltzTraP2, band interpolation and search for valleys (11 atoms, 20 bands, 648 irreducible k-points): 25 s on 4 vCPUs (Intel Xeon).", "Together these used 2.5 vCPU-hours."]}}